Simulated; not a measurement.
{"formula": "Pb2Ti3O8", "space_group": "C2/m", "property": "point defect", "of": {"defect": "Nb on Ti's site", "site": ["Ti", "4h", 0, 0.2591, 0.5]}, "method": {"name": "r²SCAN+rVV10 supercell at one k-point, searched from several starting structures in PBEsol, relaxed in VASP, given its energies by single points in our DFT code, corrected for its size, and set against HSE06's band edges", "program": "VASP 6.6.1 for the supercells' structures, with our DFT code for their energies, our DFT code for the band edges and the permittivity, our DFT code for the search for higher spins, and pydefect 0.10.1 for the correction", "known_error": "Twenty donors' levels were 0.15 eV from measured ones on average, but the seven deeper than 0.1 eV were 0.4 off and the worst 1.4; formation energies were 0.5 eV off for Schottky and Frenkel pairs, nearly all in halides, and a like calculation of neutral oxygen vacancies was 0.8 eV off. All those tests but the oxygen vacancies' had VASP's energies for the supercells, and not our DFT code's. For those energies the cells weren't relaxed again in our DFT code, which would usually change the energies only slightly. A capture's relaxation and emission peak are more sensitive to that."}, "notes": ["Charges from +1 to −1 were calculated, in a supercell of 65 atoms whose images lie 9.7 Å apart. There, at one mean-value k-point, away from Γ, VASP relaxed eleven defect structures with PBEsol, and then, with r²SCAN+rVV10, the best at each charge that the defect held. A relaxation stops, often at its first step in the second functional, once it is predicted to gain under 4 meV more in the first or 8 meV in the second, and that gain is counted. One that runs out of steps may have up to 50 meV left. The size correction (after Kumagai and Oba) uses a static permittivity of 27 to 83 by axis. Of two sites it is on the one that is lowest at a charge of +1, by 0.04 eV in PBEsol. Its other charges were started only there, and on another site its levels may differ.", "Only the nearest neighbours are listed, so longer bonds may be left out. In such a compound of Pb and Ti, HSE06's gap may be too wide as well as too narrow, and the levels' depths err with it. The edges' error also passes into the formation energies of charged states, and of those with a shallow or localised carrier.", "The remaining notes are on the crystal's structure and ground state.", "The gap in r²SCAN+rVV10 is typically 20 to 30% too narrow, by our tests."], "caution": "Some of these results are doubtful; see the notes after them.", "values": {"host_band_gap_eV": 2.81, "stable_charges": null, "transition_levels": [{"charges": "+1/0", "above_valence_band_eV": 2.28, "below_conduction_band_eV": 0.53}], "formation_energy_with_fermi_level_at_valence_band_top_eV": {"+1": -1.59, "0": 0.69}, "formation_energy_with_fermi_level_in_mid_gap_eV": -0.19, "growth_for_these_energies": {"favours_the_defect": "most", "chemical_potentials_from_elements_at_0_K_eV": {"Nb": -3.39, "Ti": -4.47}, "in_equilibrium_with": ["the phases into which the crystal would decompose, in its place", "elemental Pb", "solid PbTiO₃ from the Materials Project", "solid PbNb₂O₆ (structure by analogy)"]}, "unpaired_electrons": {"+1": 0, "0": 1}, "capture_of_a_carrier": {"charge_before": 0, "captures": "hole", "zero_phonon_line_eV": 2.28, "relaxation_energy_eV": null, "mean_phonon_energy_meV": null, "huang_rhys_factor": null, "classical_barrier_to_nonradiative_capture_eV": null, "emission_peak_if_radiative_eV": null, "emission_width_at_300_K_eV": null}}, "structure": {"cell": {"a": 12.214, "b": 5.999, "c": 5.133, "beta": 109.71}, "sites": [["Pb", "4i", 0.2933, 0, 0.8368], ["Ti", "2a", 0, 0, 0], ["Ti", "4h", 0, 0.2591, 0.5], ["O", "4i", 0.0874, 0, 0.3974], ["O", "4i", 0.4022, 0, 0.5365], ["O", "8j", 0.0905, 0.2273, 0.8908]], "relaxed_in": "r²SCAN+rVV10", "starting_structure": "a calculated one, made by putting other elements into a structure from the Materials Project or the Crystallography Open Database and relaxing it with the learned potential PET-OMat"}, "ground_state": {"method": "r²SCAN+rVV10", "program": "our DFT code", "energy_above_hull_meV_per_atom": 39, "magnetic_order": "none"}, "notes_on_the_results": {"notes": ["Aligned by the mean electrostatic potential, HSE06's valence-band top lies 0.37 eV below r²SCAN+rVV10's, and its conduction-band bottom 0.57 eV above r²SCAN+rVV10's, whose gap is 1.87 eV with the supercell's settings. These values leave out spin–orbit coupling, which narrows the ground state's gap by 0.06 eV. Unless it is said below, a deep level stays put while those edges move, so its depth changes by that edge's shift.", "The formation energies and levels are from single points in our DFT code with r²SCAN+rVV10, at the same k-point, on the structures that VASP relaxed: the perfect cell's and the defect's at charges of +1, 0 and −1, and also as the trapped electron distorts it. The elements' energies are our DFT code's too, as the chemical potentials are. The structures, the spins, the orbitals that decide which states count and the relaxation that follows a capture are VASP's. So are r²SCAN's own gap and band edges above.", "At a charge of +1, it has 6 O at 1.96 to 2.08 Å, where Ti had 6 O at 1.92 to 2.05 Å. At a charge of 0, with one unpaired electron and 54% of the atoms' spin on one Nb and one Ti, it has 6 O at 1.98 to 2.13 Å, where Ti had 6 O at 1.92 to 2.05 Å.", "These energies put the crystal 39 meV per atom above its competing phases of other formulas, so it is taken as level with them, which narrows the chemical potentials' range or fixes them.", "Where a closed shell's last filled and first empty orbitals lay close in energy and were at least partly localised, our DFT code relaxed it in r²SCAN+rVV10 both without spin and as a triplet. For the charge of −1, where they lay 0.15 eV apart, the triplet puts an electron into the conduction band, and so isn't counted as a state of the defect; its total energy is 0.08 eV lower than the closed shell's. With the true, wider gap the defect might hold such a triplet, so the spin at −1 is unsure in r²SCAN+rVV10. No state with opposed spins and no net moment was sought.", "For the charge of −1 the higher spin is passed over only for how its spread carriers are counted. With the true, wider gap the defect might hold them otherwise than in r²SCAN+rVV10, and that spin might then be the lower. So the energy at a charge of −1 turns on that, and isn't settled. That leaves the list of stable charges unsettled.", "At a charge of 0 the defect can capture a hole from the valence-band top, which frees 2.28 eV. The energy that the atoms then give to phonons is too sensitive to the small forces that were left on the initial structure, so it isn't given, and nor is what follows from it. Any error in HSE06's gap passes into these energies. Transitions within Nb's own d or f shells weren't calculated.", "Where Nb has a partly filled d or f shell, its levels are less sure, since r²SCAN misplaces such a shell. At a charge of −1 the extra electrons spread widely from each of the search's usual starting structures that settled in PBEsol, whose conduction band lies too low. So four distorted starting structures were relaxed again at a k-point where that band lies 0.18 eV higher. None gave a settled structure with those electrons localised in the gap. A DX centre isn't ruled out.", "This method gives each carrier all of its band edge's move from r²SCAN to HSE06, or none of it, though a carrier may really take a part. Carriers in a wide orbital are given all of it, which raises the calculated state by 1.1 eV at a charge of −1, and may be too much. So the energy at a charge of −1 turns on that, and isn't settled.", "These numbers aren't settled, and are only for information. The charges that came out stable are +1 and 0. With the Fermi level at the valence-band top, the formation energy came out at 4.21 eV at a charge of −1.", "O₂ is taken as no richer than at 1000 K and 1 bar, and all else is at 0 K. With the Fermi level less than 1.59 eV above the valence-band top its energy is below zero, so it would form until it had pushed the Fermi level back."]}, "run_times": {"this_property": ["Our DFT code, r²SCAN single point, 2 runs (13 atoms): 8 s (60 k-points) and 14 s (240 k-points) on 4 vCPUs (Intel Xeon 6975P-C).", "Our DFT code, r²SCAN single point with band energies, 3 runs (13 atoms): from 10 s (60 k-points, bands at 10 k-points) to 32 s (60 k-points, bands at 116 k-points) on 4 vCPUs, summing to 56 s.", "Our DFT code, HSE06 single point (13 atoms, 60 k-points): 39 s on 16 vCPUs (AMD EPYC).", "Our DFT code, r²SCAN DFPT Γ-point phonons, permittivity and Born charges with their ground state (13 atoms, 84 k-points, further k-points of its own for the field's response): 1.9 min on 4 vCPUs (Intel Xeon Platinum 8488C).", "pydefect, finite-size charge corrections, 23 runs: 2 to 4 s each on 4 vCPUs, summing to 60 s.", "Our DFT code, r²SCAN+rVV10 relaxation of a supercell's atoms, to compare its spins, 2 runs (65 atoms, 1 k-point): 2.4 min (3 steps) and 6.7 min (spin-polarised, 4 steps) on 4 vCPUs (Intel Xeon).", "Our DFT code, r²SCAN+rVV10 single point, 5 runs (65 atoms, 1 k-point): from 16 s (charged cell) to 86 s (spin-polarised) on 4 vCPUs (Intel Xeon), summing to 3.6 min.", "Our DFT code, r²SCAN+rVV10 single point with band energies, 2 runs (13 atoms, 135 k-points): 10 s (bands at 4 k-points) and 37 s (bands at 15 k-points) on 4 vCPUs (Intel Xeon).", "Its runs, timed or not, include those on the perfect crystal, and any on an element, but not those behind its hull of competing phases."]}}